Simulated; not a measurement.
{"formula": "CaLa2VO6", "space_group": "P2_1/c", "property": "magnetic ordering temperature, exchange couplings and magnons", "method": {"name": "r²SCAN+U (U = 1 eV on V) fit to collinear orders' energies, with a classical Monte Carlo", "program": "The DFT code and UppASD 6.0.2", "known_error": "On oxides and fluorides with a U it was mostly too low, and came within a quarter of the measured ordering temperature for 7 of 9 in our first test but only 1 of 11 in a second, where it gave 0.1 to 2 times the measured one, and it was far too high for a ferromagnetic iodide."}, "notes": ["These values belong to the calculated collinear order, which may well not be the real one, and another order would have others.", "The couplings are from the energies of collinear orders, with the relaxed crystal held. 17 runs were made, in cells of up to 40 atoms. The k-meshes have 16 to 36 points.", "The Curie–Weiss temperature is much rougher than an ordering temperature, and can have the wrong sign where couplings compete.", "A coupling's neighbours are the number of such pairs that an atom of its first site has, on average.", "With the same couplings, quantum spins S would have mean-field and Curie–Weiss temperatures (S + 1)/S times as large as these classical ones.", "With a U the couplings and magnons may still be too strong. Classical spins order too low, which can hide that in the temperature.", "The remaining notes are on the crystal's structure and ground state.", "r²SCAN+U can choose the wrong magnetic order, or give one to a crystal that really has none.", "A U can give moments to a compound with one d electron that really has none, as it does the metal SrVO₃, and VO₂, whose ions really pair."], "caution": "The crystal's structure or ground state is in some doubt; see the notes after the results.", "values": {"curie_temperature_K": 4.6, "mean_field_temperature_K": 6.4, "curie_weiss_temperature_K": 6.4, "model_keeps_the_order": true, "magnon_bandwidth_meV": 6.3, "spin_wave_stiffness_meV_Å2": 14, "exchange_stiffness_pJ_per_m": 0.04, "mean_spins_with_what_they_induce_μB": {"V": 1.0}, "chief_couplings": [{"pair": "V–V", "distance_Å": 5.64, "neighbours": 2, "J_meV": -0.02}, {"pair": "V–V", "distance_Å": 5.72, "neighbours": 4, "J_meV": 0.28}, {"pair": "V–V", "distance_Å": 5.78, "neighbours": 4, "J_meV": 0.11}, {"pair": "V–V", "distance_Å": 5.83, "neighbours": 2, "J_meV": 0.13}, {"pair": "V–V", "distance_Å": 8.11, "neighbours": 2, "J_meV": -0.04}, {"pair": "V–V", "distance_Å": 8.15, "neighbours": 2, "J_meV": -0.02}]}, "structure": {"cell": {"a": 5.637, "b": 5.831, "c": 9.848, "beta": 124.14}, "sites": [["Ca", "2a", 0, 0, 0], ["La", "4e", 0.2615, 0.0524, 0.7503], ["V", "2d", 0.5, 0, 0.5], ["O", "4e", 0.165, 0.0407, 0.2699], ["O", "4e", 0.2751, 0.6778, 0.0469], ["O", "4e", 0.3808, 0.2186, 0.062]], "relaxed_in": "r²SCAN+U (U = 1 eV on V)", "starting_structure": "a calculated one from the Alexandria database"}, "ground_state": {"method": "r²SCAN+U", "program": "dft", "energy_above_hull_meV_per_atom": 25, "magnetic_order": "ferromagnetic", "kind_of_order_is_decided_in_this_method": false}, "notes_on_the_results": {"notes": ["They are fitted to E = −Σ J e·e over pairs of unit vectors, so a positive J favours parallel spins. There are 6 couplings, out to 8.2 Å, which take in those of longer bonds. The fit has no separate term for one bond within that reach, at 8.11 Å, so its coupling is either missing or taken in by others. The fit misses the energies by 0.00 meV per spin, where those energies span 1.6 meV per spin.", "All of one atom's couplings add up to: V +1.66 meV.", "In the model this order is stable against every small turn, so no spiral, canting or other order lies lower.", "The magnons are from linear spin-wave theory without anisotropy. Their stiffness is the geometric mean of three principal values that run from 5.2 to 26 meV Å².", "The remaining notes are on the crystal's structure and ground state.", "The magnetic order is undecided, since the lowest states are too close to rank with confidence.", "The gap depends on the order: in r²SCAN+U and on the same k-points, another state, with opposed spins and no net moment, has a gap that is 0.20 eV wider."]}, "run_times": {"this_property": ["r²SCAN+U single point, 16 runs (spin-polarised): from 14 s (20 atoms, 36 k-points) to 30 s (40 atoms, 16 k-points) on 16 vCPUs (AMD EPYC), summing to 5.9 min.", "r²SCAN+U single point (20 atoms, 36 k-points, spin-polarised): 21 s on 4 vCPUs (AMD EPYC).", "UppASD, classical Heisenberg Monte Carlo temperature scan with the model's ground state and spin waves (2 spins and 16 couplings per cell, supercells of some thousands of spins): 17 s on 16 vCPUs (AMD EPYC).", "Together these used 1.7 vCPU-hours."]}}